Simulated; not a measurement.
{"formula": "Mn4Ni8Ga3Ge", "space_group": "R-3m", "property": "magnetocrystalline anisotropy and orbital moments", "method": {"name": "r²SCAN with spin–orbit coupling, in the projected form, by second variation, summed by tetrahedra", "program": "dft", "known_error": "On 20 ferromagnetic metals in our tests, given their measured structures and orders, it had the measured easy direction for 16 and the anisotropy constant within a factor of two for 10, but another order can reverse its sign. r²SCAN has no unique form for spins that can tilt. On 60 random magnets with small cells, in the DFT code but with smearing, older PAW data and coarser k-meshes, the spin–orbit part in its multicollinear form, which we trust less, differed from the projected form's by a median of 21%, and had the other sign for 6. In the projected form, second variation came within 10% of self-consistent runs for 56 of the 58 of those that had both."}, "notes": ["The anisotropy field is 2K/M, the magnetic hardness is √(K/μ₀M²), and the bound on the energy product is for a coercivity as large as that field.", "The anisotropy is for 0 K, and includes the dipolar energy. We haven't tested the orbital moments against measurements.", "An element's sites are numbered as they come in the structure.", "The remaining notes are on the crystal's structure and ground state.", "r²SCAN can give a metal moments that are too large, or that the real one lacks, and can choose the wrong order."], "structure": {"cell": {"a": 4.08, "c": 39.99}, "sites": [["Mn", "6c", 0, 0, 0.1245], ["Mn", "6c", 0, 0, 0.3751], ["Ni", "6c", 0, 0, 0.0622], ["Ni", "6c", 0, 0, 0.187], ["Ni", "6c", 0, 0, 0.3125], ["Ni", "6c", 0, 0, 0.4376], ["Ga", "3a", 0, 0, 0], ["Ga", "6c", 0, 0, 0.2498], ["Ge", "3b", 0, 0, 0.5]], "relaxed_in": "r²SCAN", "starting_structure": "a calculated one, made by putting other elements into a structure from the Materials Project or the Crystallography Open Database and relaxing it with the learned potential PET-OMat"}, "values": {"anisotropy_constant_MJ_per_m3": 0.022, "anisotropy_energy_meV_per_magnetic_atom": 0.0032, "easy_axis": "c", "direction_is_clear_of_the_k_point_error": true, "anisotropy_field_T": 0.047, "magnetic_hardness_parameter": 0.14, "bound_on_the_energy_product_kJ_per_m3": 41, "spin_magnetisation_T": 1.15, "orbital_moments_μB": {"spins along c": {"Mn1": 0.017, "Mn2": 0.017, "Ni1": 0.034, "Ni2": 0.021, "Ni3": 0.035, "Ni4": 0.03}, "spins along a": {"Mn1": 0.018, "Mn2": 0.016, "Ni1": 0.035, "Ni2": 0.021, "Ni3": 0.035, "Ni4": 0.029}}}, "ground_state": {"method": "r²SCAN", "program": "dft", "energy_above_hull_meV_per_atom": 13, "magnetic_order": "ferromagnetic"}, "notes_on_the_results": {"notes": ["Spin–orbit coupling is added to the collinear state by second variation. In r²SCAN the spin moments within atomic spheres are Mn1 3.69, Mn2 3.68, Ni1 0.62, Ni2 0.36, Ni3 0.65, Ni4 0.51 μB. The magnetic atoms are taken to be those of Mn1, Mn2, Ni1 and Ni3.", "The easy axis is c. Spins at right angles to it, along a, cost 0.0032 meV per magnetic atom more, so K = 0.0216 MJ/m³, to within about 0.0057 from the k-points and how they are summed.", "In meV per magnetic atom, the energy along a less that along c is made of +0.0017 from spin–orbit coupling in second variation with smearing, +0.0017 from removing the smearing and −0.0002 from the dipolar fields between the atoms (without a sample's shape). Half the change in each element's spin–orbit energy is Mn −0.0002, Ni +0.0020, Ga −0.0001, Ge −0.0002. That splits what two elements cause together equally between them, and would add up to the first part if second order were exact. The shares leave out what removing the smearing adds, so they are at best a rough guide to which element causes the anisotropy.", "Orbital moments are means over a site's atoms, projected on orthogonalised (Löwdin) atomic orbitals, in second variation, and positive where parallel to the atom's spin.", "The dipolar part is summed over the spin density of the run without spin–orbit coupling. It leaves out each atom's field on itself, taking an atom to be all the points that lie nearest to it.", "In its projected form, r²SCAN sees the spin density only along the direction that is being tested, so a tilt of the spins away from that direction has no exchange field.", "The finest k-mesh has 2,048 points. The directions' energies are summed on it by tetrahedra, which have no smearing but converge more slowly with the k-mesh. The density, the spin and orbital moments and the elements' shares have a Gaussian smearing of 0.1 eV. The PAW data and the cutoff, of 528 eV, are the defaults of the DFT code."]}, "run_times": {"this_property": ["r²SCAN single point (16 atoms, 256 k-points, spin-polarised): 47 s on 4 vCPUs (Intel Xeon).", "NumPy and SciPy, dipolar sum over the spin density: 12 s on 4 vCPUs (Intel Xeon).", "r²SCAN single point with force-theorem magnetic anisotropy, continued from the converged state, 2 runs (16 atoms, 256 k-points, spin-polarised): 2.1 min and 8.0 min (2,048-point k-mesh for the non-self-consistent bands) on 4 vCPUs (Intel Xeon).", "Together these used 44 vCPU-minutes."]}}